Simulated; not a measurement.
{"formula": "Cu2RhSe4", "space_group": "P2/m", "property": "relaxed structure and formation energy", "method": {"name": "r²SCAN", "program": "dft", "known_error": "On compounds other than oxides and halides in our tests, it missed measured formation enthalpies by 0.06 eV per atom and volumes by 1.6% on average. Its competing phases and elements may have used any of our builds. Put on one zero, their energies agreed within 0.13 meV per atom in nine of ten, but about one magnetic run in fifty ended in another state."}, "notes": ["A learned potential took the relaxation's first steps, and DFT finished it. No distortion of lower symmetry was looked for, except any that an order of spins or orbitals brings, so the crystal may be unstable against one.", "The hull is built from a list of measured and predicted phases of these elements, in the same method. Most of those were relaxed by a learned potential and then loosely by DFT, which in a few left the potential's cell as it was.", "In our tests the cohesive energies of 22 transition metals missed by 0.4 eV per atom on average, and a compound carries its elements' errors in proportion.", "The states at the Fermi level are averaged over about 0.1 eV.", "A label such as Se1 counts that element's sites, in the structure's order.", "The formation energy is relative to fcc Cu, fcc Rh and trigonal Se.", "Our list of phases has no other structure of this formula, so none was compared."], "structure": {"cell": {"a": 5.986, "b": 3.852, "c": 6.34, "beta": 113.62}, "sites": [["Cu", "2m", 0.3395, 0, 0.624], ["Rh", "1b", 0, 0.5, 0], ["Se", "2m", 0.0113, 0, 0.2571], ["Se", "2n", 0.4463, 0.5, 0.168]], "relaxed_in": "r²SCAN", "before_relaxation": {"source": "a calculated one from the Alexandria database", "space_group": "P2/m", "cell": {"a": 6.015, "b": 3.897, "c": 6.328, "beta": 112.77}, "sites": [["Cu", "2m", 0.3451, 0, 0.6196], ["Rh", "1b", 0, 0.5, 0], ["Se", "2m", 0.0075, 0, 0.2569], ["Se", "2n", 0.4439, 0.5, 0.1701]]}}, "values": {"formation_energy_eV_per_atom": -0.314, "energy_above_hull_meV_per_atom": 27, "cohesive_energy_eV_per_atom": 3.65, "band_gap_eV": 0.0, "states_at_fermi_level_per_eV_per_atom": 0.48, "unenhanced_sommerfeld_coefficient_mJ_per_K2_per_mol_of_atoms": 1.14, "density_g_per_cm3": 6.77, "volume_Å3_per_atom": 19.13, "magnetic_order": "none", "dimensions_of_bonding": 3, "is_polar": false, "nearest_neighbours_Å": {"Cu–Se": 2.37, "Rh–Se": 2.45}, "neighbours": {"Cu": "4 Se (1 at 2.37, 2 at 2.40 and 1 at 2.50 Å) and 1 Cu at 2.93 Å [CuSe₄, with angles of 80, 99, 107 and 126°]", "Rh": "6 Se (2 at 2.45 and 4 at 2.51 Å) [RhSe₆ octahedron, angles 80 to 100°]", "Se1": "2 Cu at 2.37 and 2.50 Å and 2 Rh at 2.51 Å", "Se2": "2 Cu at 2.40 Å, 1 Rh at 2.45 Å and 1 Se at 2.46 Å"}, "shortest_distances_of_other_pairs_Å": {"Rh–Rh": 3.85}, "lowest_mixture_of_other_formulas": [{"formula": "CuSe", "space_group": "P-3m1", "share_of_atoms": 0.49, "formation_energy_eV_per_atom": -0.203, "structure_is_from": "our own calculations"}, {"formula": "CuRh2Se4", "space_group": "Fd-3m", "share_of_atoms": 0.286, "formation_energy_eV_per_atom": -0.483, "structure_is_from": "the Materials Project"}, {"formula": "Rh3Se8", "space_group": "R-3", "share_of_atoms": 0.225, "formation_energy_eV_per_atom": -0.457, "structure_is_from": "the Materials Project"}], "energy_above_that_mixture_meV_per_atom": 27}, "notes_on_the_results": {"notes": ["Through its 4 Se, Cu shares an edge with 1 Cu, and corners with 2 Cu (Cu–Se–Cu 107°) and 6 Rh. Through its 6 Se, Rh shares edges with 2 Rh, and corners with 12 Cu.", "The relaxed crystal is itself among the listed phases, one from Alexandria.", "No lower state came from starting with parallel or opposed spins."]}, "run_times": {"relaxation_and_ground_state": ["The learned potential PET-MAD, first guess at the structure, which DFT may not use (7 atoms): 9 s on 4 vCPUs (Intel Xeon).", "r²SCAN single point, 8 runs (7 atoms): from 9 s (240 k-points, light settings) to 35 s (240 k-points, spin-polarised, light settings) on 4 vCPUs (AMD EPYC), summing to 2.6 min.", "r²SCAN single point, 5 runs: from 10 s (14 atoms, 120 k-points, spin-polarised, light settings) to 15 s (14 atoms, 144 k-points, spin-polarised, light settings) on 16 vCPUs (AMD EPYC), summing to 63 s.", "r²SCAN relaxation (7 atoms, 294 k-points, 6 steps): 14 s on 16 vCPUs (AMD EPYC).", "r²SCAN single point with band energies (7 atoms, 300 k-points, bands at 481 k-points): 13 s on 16 vCPUs (AMD EPYC).", "Together these used 35 vCPU-minutes."]}}